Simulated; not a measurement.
{"formula": "NaTm(SO4)2", "space_group": "P2_1/m", "property": "elastic stiffness", "method": {"name": "r²SCAN, from the stresses under strains of about 1% with the atoms relaxed, at 0 K", "program": "our DFT code", "known_error": "In our tests of r²SCAN on semiconductors and insulators without moments, the bulk modulus was typically 6% from the measured one (167 crystals), and the shear modulus 4%, mostly too high (57)."}, "notes": ["The constants are the independent ones, in Voigt's notation, with x along a and y in the plane of a and b.", "The first three moduli are a polycrystal's, as Hill's means of Reuss's and Voigt's bounds, and they give the sound speeds and the Debye temperature. The hydrostatic bulk modulus is a single crystal's, in the limit of zero pressure. The minimum conductivity is Cahill's estimate of what vibrations alone would carry in the same solid fully disordered, at high temperature, and isn't the crystal's.", "An elastically stable crystal can still have unstable vibrations.", "With 4f held in the core, any softening from those electrons' order or their response to a strain is left out. In our tests on 19 such crystals of trivalent lanthanides, eight of them elements, the bulk modulus was typically 4% from the measured one.", "The remaining notes are on the crystal's structure and ground state.", "Tm is calculated as trivalent, with its 4f electrons held in the core, so their moment and levels are left out. Its PAW file is pslibrary's, regenerated with an added f projector that was set by agreement with VASP.", "Tm's empty 4f level may really lie below the conduction band, and narrow the gap.", "The gap in r²SCAN is usually too narrow, unless a real 4f level lies inside it."], "caution": "Some of these results are doubtful; see the notes after them.", "values": {"bulk_modulus_GPa": 42.2, "shear_modulus_GPa": 24.2, "young_modulus_GPa": 61.1, "poisson_ratio": 0.26, "elastically_stable": true, "elastic_constants_GPa": {"C11": 92.8, "C12": 24.7, "C13": 14.2, "C22": 158, "C23": 31.2, "C33": 46.9, "C44": 20.1, "C55": 34.1, "C66": 19.7, "C15": -0.4, "C25": 4.8, "C35": 8.4, "C46": 12.6}, "density_g_per_cm3": 4.28, "hydrostatic_bulk_modulus_GPa": 35.8, "bulk_modulus_bounds_GPa": [35.8, 48.6], "shear_modulus_bounds_GPa": [18.6, 29.9], "universal_anisotropy_index": 3.4, "bulk_over_shear_modulus": 1.74, "young_moduli_along_x_y_z_GPa": [86.6, 134, 38.1], "linear_compressibilities_along_x_y_z_per_TPa": [7.45, 1.59, 18.9], "longitudinal_sound_speed_km_per_s": 4.18, "transverse_sound_speed_km_per_s": 2.38, "mean_sound_speed_km_per_s": 2.65, "debye_temperature_K": 340, "minimum_lattice_thermal_conductivity_W_per_m_K": 0.93}, "structure": {"cell": {"a": 4.629, "b": 6.806, "c": 9.547, "beta": 97.4}, "sites": [["Na", "2e", 0.1234, 0.25, 0.3499], ["Tm", "2e", 0.1455, 0.25, 0.8215], ["S", "2e", 0.6367, 0.25, 0.0719], ["S", "2e", 0.6604, 0.25, 0.5938], ["O", "2e", 0.3153, 0.25, 0.0606], ["O", "2e", 0.3544, 0.25, 0.625], ["O", "2e", 0.6632, 0.25, 0.4423], ["O", "2e", 0.7056, 0.25, 0.9228], ["O", "4f", 0.1823, 0.5787, 0.3349], ["O", "4f", 0.24, 0.5749, 0.8527]], "relaxed_in": "r²SCAN", "starting_structure": "a calculated one from the Materials Project"}, "ground_state": {"method": "r²SCAN", "program": "our DFT code", "energy_above_hull_meV_per_atom": 0, "magnetic_order_without_4f_moments": "none"}, "notes_on_the_results": {"notes": ["The crystal is so anisotropic that its polycrystal's moduli are only a rough guide.", "The remaining notes are on the crystal's structure and ground state.", "An estimate puts this formula's other structure higher. It rests on a stored DFT result in VASP's r²SCAN, shifted by a fit to the scale of our DFT code's r²SCAN. Only the shift depends on a structure that a learned potential relaxed."]}, "run_times": {"this_property": ["Our DFT code, r²SCAN relaxation in a fixed cell for the elastic constants, 9 runs (24 atoms, 72 k-points): from 14 s (5 steps) to 38 s (6 steps) on 16 vCPUs (AMD EPYC), summing to 4.4 min."]}}